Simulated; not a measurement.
{"formula": "K8O4Br", "space_group": "C2/m", "property": "magnetic ordering temperature, exchange couplings and magnons", "method": {"name": "r²SCAN linear response, with a classical Monte Carlo", "program": "The DFT code and UppASD 6.0.2"}, "notes": ["These values belong to the calculated collinear order, which may well not be the real one, and another order would have others.", "The spins are turned slightly, with all the electrons free to relax, and the energy is mapped on E = −Σ J e·e over pairs of unit vectors, so a positive J favours parallel spins.", "The Curie–Weiss temperature is much rougher than an ordering temperature, and can have the wrong sign where couplings compete.", "A coupling's neighbours are the number of such pairs that an atom of its first site has, on average.", "An element's sites are numbered as they come in the structure.", "The remaining notes are on the crystal's structure and ground state.", "Without a U, r²SCAN+rVV10 can turn an insulating oxide or halide with moments into a metal.", "r²SCAN+rVV10 can give a metal moments that are too large, or that the real one lacks, and can choose the wrong order."], "caution": "Some of these results are doubtful; see the notes after them.", "values": {"curie_temperature_K": 27, "mean_field_temperature_K": 57, "curie_weiss_temperature_K": 54, "model_keeps_the_order": true, "magnon_bandwidth_meV": 204, "spin_wave_stiffness_meV_Å2": 93, "exchange_stiffness_pJ_per_m": 0.09, "mean_spins_with_what_they_induce_μB": {"O1": 0.23, "O2": 0.27}, "chief_couplings": [{"pair": "O1–O1", "distance_Å": 3.88, "neighbours": 1, "J_meV": 3.56}, {"pair": "O1–O1", "distance_Å": 4.06, "neighbours": 1, "J_meV": 0.67}, {"pair": "O1–O2", "distance_Å": 3.95, "neighbours": 2, "J_meV": 2.77}, {"pair": "O1–O2", "distance_Å": 4.0, "neighbours": 2, "J_meV": 3.24}, {"pair": "O2–O2", "distance_Å": 4.02, "neighbours": 2, "J_meV": 0.22}, {"pair": "O2–O2", "distance_Å": 6.88, "neighbours": 1, "J_meV": -0.54}, {"pair": "O2–O2", "distance_Å": 7.93, "neighbours": 4, "J_meV": 0.16}, {"pair": "O2–O2", "distance_Å": 7.93, "neighbours": 2, "J_meV": 0.05}]}, "structure": {"cell": {"a": 13.73, "b": 7.935, "c": 10.036, "beta": 130.73}, "sites": [["K", "4i", 0.0224, 0, 0.8551], ["K", "4i", 0.4982, 0, 0.8244], ["K", "8j", 0.2496, 0.2321, 0.8305], ["O", "4g", 0, 0.2558, 0], ["O", "4i", 0.2698, 0, 0.0405], ["Br", "2c", 0, 0, 0.5]], "relaxed_in": "r²SCAN+rVV10", "starting_structure": "a calculated one from the Alexandria database"}, "ground_state": {"method": "r²SCAN+rVV10", "program": "dft", "energy_above_hull_meV_per_atom": 110, "magnetic_order": "ferromagnetic", "kind_of_order_is_decided_in_this_method": false}, "notes_on_the_results": {"notes": ["No d or f shell in it has a moment of over 0.25 μB, so the model takes the atoms with the largest moments for its spins. Such moments needn't act as rigid spins, so its temperatures may be far off.", "An oxide or a halide without a gap is often a false metal, whose couplings can be far from the real crystal's.", "In this calculation it is a metal.", "All of one atom's couplings add up to: O1 +16.6, O2 +12.3 meV. The model fades them out between 12 and 24 Å, and each sum is of the faded ones, though the chief couplings are given whole.", "In the model this order is stable against every small turn, so no spiral, canting or other order lies lower.", "In one direction its order has next to no stiffness, since its layers or chains are hardly coupled or since couplings cancel, and a lone layer or chain of such spins never quite orders. So the Monte Carlo's figure is only an estimate: the temperature at which the order spreads across the finite sample that was simulated, or across one of its layers. Whether and where the real crystal orders would depend on its anisotropy and on quantum fluctuations, which are left out.", "The magnons are from linear spin-wave theory without anisotropy. Their stiffness is the geometric mean of three principal values that run from 3.8 to 540 meV Å². The higher magnons would be broadened by the electrons' spin flips. The model holds these small moments at a fixed size, so its magnons may be far off.", "The response is on a k-mesh of 245 points, with a smearing of 0.1 eV.", "Moments this small change their size as they turn, which the model leaves out, so the temperatures may be wrong by a factor of two or more.", "A metal's distant couplings converge slowly. In our test on 142 metals of up to 16 atoms, by the force theorem, a k-mesh 1.5 times as fine, with the couplings faded out by 36 Å, changed the mean-field temperature by a median 1%. It changed those stiffnesses and magnon speeds that we would give as values by a median 3%, and one in ten by over 14%, and it reversed the order's stability against small turns in 9 of the metals.", "The remaining notes are on the crystal's structure and ground state.", "The magnetic order is undecided, since the lowest states are too close to rank with confidence.", "The ground state's Fermi level lies less than 0.1 eV below a gap of about 0.9 eV, with 1 hole between them for every 13 atoms."]}, "run_times": {"this_property": ["r²SCAN single point (13 atoms, 45 k-points, spin-polarised, light settings): 20 s on 4 vCPUs (Intel Xeon).", "r²SCAN single point with exchange couplings (13 atoms, 245 k-points, spin-polarised): 3.8 min on 16 vCPUs (Intel Xeon).", "UppASD, classical Heisenberg Monte Carlo temperature scan with the model's ground state and spin waves (4 spins and 1,116 couplings per cell, supercells of some thousands of spins): 5.9 min on 2 vCPUs (Intel Xeon).", "Together these used 74 vCPU-minutes."]}}